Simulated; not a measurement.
{"formula": "LaPd4In2Sn", "space_group": "R-3m", "property": "Bader charges", "method": {"name": "r²SCAN, with Bader's analysis of the density", "program": "our DFT code", "known_error": "In our tests on over 100 crystals, our DFT code's and VASP's mean charges of an element differed by 0.01 e in the median, and by about 0.3 e at most, in perchlorates, where our DFT code's match a calculation with all the electrons."}, "notes": ["Sites are numbered by element in the order of the structure's list, and are given only where an element's atoms differ by 0.05 e or more.", "A Bader charge is not an oxidation state: in a salt it's usually smaller, and in an alloy it also counts how the atoms share the space.", "Our own script averages the atoms' charges, and gives any maximum of the density on a bond between two like atoms of a non-metal or metalloid to those atoms.", "Electrons between the atoms, as in an electride, count as an atom's unless the density has a maximum there.", "The values leave out spin–orbit coupling."], "structure": {"cell": {"a": 4.557, "c": 27.233}, "sites": [["La", "3a", 0, 0, 0], ["Pd", "6c", 0, 0, 0.1356], ["Pd", "6c", 0, 0, 0.4008], ["In", "6c", 0, 0, 0.2453], ["Sn", "3b", 0, 0, 0.5]], "relaxed_in": "r²SCAN", "starting_structure": "a calculated one from the Alexandria database"}, "values": {"mean_charges_e": {"La": 1.6, "Pd": -0.77, "In": 0.41, "Sn": 0.64}, "charges_of_unlike_sites_e": {"Pd1": -0.54, "Pd2": -0.99}, "mean_basin_volumes_Å3": {"La": 22.9, "Pd": 21.2, "In": 19.4, "Sn": 16.8}}, "ground_state": {"method": "r²SCAN", "program": "our DFT code", "energy_above_hull_meV_per_atom": 111, "magnetic_order": "none"}, "run_times": {"this_property": ["Our DFT code, r²SCAN single point with Bader charges (8 atoms, 578 k-points): 18 s on 4 vCPUs (AMD EPYC)."]}}